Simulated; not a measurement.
{"formula": "Sc5IrPd4", "space_group": "P4/mmm", "property": "magnetic moments under pressure", "method": {"name": "r²SCAN, from cells of slightly less and more volume with the shape and atoms relaxed, at 0 K", "program": "dft", "known_error": "In our tests of r²SCAN on three strongly magnetic metals, the net moment's fall with pressure was within 12% of the measured one in two of them, but three times too small in YFe₂, and in 29 crystals whose d ln m/d ln V was 1 or more, another meta-GGA found no magnetic order in half, and typically differed by a factor of two in the rest."}, "notes": ["The values leave out spin–orbit coupling."], "caution": "The crystal's structure or ground state is in some doubt; see the notes after the results.", "values": {"log_moment_slope_with_log_volume": null, "hydrostatic_bulk_modulus_GPa": 130}, "structure": {"cell": {"a": 3.255, "c": 16.607}, "sites": [["Sc", "1a", 0, 0, 0], ["Sc", "2g", 0, 0, 0.2015], ["Sc", "2g", 0, 0, 0.4038], ["Ir", "1d", 0.5, 0.5, 0.5], ["Pd", "2h", 0.5, 0.5, 0.1012], ["Pd", "2h", 0.5, 0.5, 0.3018]], "relaxed_in": "r²SCAN", "starting_structure": "a calculated one from the Alexandria database"}, "ground_state": {"method": "r²SCAN", "program": "dft", "energy_above_hull_meV_per_atom": 9, "magnetic_order": "antiferromagnetic", "kind_of_order_is_decided_in_this_method": false}, "notes_on_the_results": {"notes": ["With 2% less and more volume (steps of 0.02 in ln V), and the shape and atoms relaxed, in the same magnetic order, the pressure changes by +2.71 and −2.48 GPa, which is a bulk modulus of 130 GPa. Each 1% of volume changes a by 0.34% and c by 0.32%.", "The moments are too weak for a slope, at 0.022 μB per atom. From the squeezed cell to the stretched one, the integral of the spin density's size is 0.019, 0.022 and 0.024 μB per atom.", "The remaining notes are on the crystal's structure and ground state.", "The magnetic order is undecided, since the lowest states are too close to rank with confidence. DFT often gives a metal weak moments that the real one lacks, so this one's may not be real."]}, "run_times": {"this_property": ["r²SCAN relaxation in a fixed cell, 5 runs (20 atoms, 242 k-points, spin-polarised): from 49 s (1 step) to 96 s (3 steps) on 16 vCPUs (AMD EPYC), summing to 6.1 min."]}}